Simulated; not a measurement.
{"step": "Mo(NH3)(CO)2* → Mo(NH3)(CO)* + CO*", "face": "β-Mo₂N(001)", "about": "Part of a network of reactions for the thermal atomic layer deposition of Mo2N on itself. The slab was cut from the crystal at rev-vdW-DF2's lattice (a = 4.244, c = 7.987 Å), and is 10.3 Å thick, with its lowest 67% of atoms held and Mo and N outermost. In rev-vdW-DF2 it had the lowest surface energy of 12 endings with the film's own formula, of 8 low-index faces that aren't polar, each in its smallest cell. In rev-vdW-DF2's tests of this slab with Cl, CO and an adatom, a finer k-mesh than the energies' moved an energy of adsorption by up to 0.03 eV (1.3%), a wider cell (where the site was the same) by 0.01 eV (0.4%), and more held layers by 0.01 eV (0.6%), where the percentages are of those energies' mean size. In rev-vdW-DF2 3.5% of the bulk crystal's phonon modes are imaginary, down to 125i cm⁻¹, so it may distort, though this slab didn't. By that functional's static energies this ending would take up more N wherever the film is stable, so a lone fragment here binds to a face that would probably be partly covered. Vibrations are taken on a rigid slab, so by the reduced mass the stretch of a bond to one of its N, other than H's, can be a quarter or more too low. The film is taken to be this form of the crystal, though it may grow in another, or be amorphous.", "method": "Plane-wave PAW DFT in our DFT code. rev-vdW-DF2 made the structures and vibrations, from starts that learned potentials proposed, and r²SCAN+rVV10, optB88-vdW and RPBE are single points on those structures. optB88-vdW is close kin to rev-vdW-DF2, so their agreement shows little, and RPBE has no dispersion, so it binds large fragments too weakly. A star marks what is adsorbed. Each fragment is alone in its cell on a clean face, where a film that grows is crowded and rough. Energies are electronic, with no zero-point energy unless they say so. The slab is Mo72N36, with its lowest 72 atoms held, in a cell of 1.08 nm² by 27.5 Å, with a dipole correction. Its k-mesh is 2×2 shifted for structures and 3×3 shifted for energies, which are extrapolated from a Gaussian smearing of 0.2 eV. Each energy had a search for lower electronic states. rev-vdW-DF2's also tested for a magnet, and the other methods have spin only where it found one. Wavenumbers are with the slab held still, so by the reduced mass the stretch of a bond to one of its atoms is too low, by up to about half where that atom is much the lighter. Reactants and products are each at their lowest found, and apart, from runs that aren't among those timed here. Atoms count as bonded within 1.22 times the sum of their covalent radii plus 0.1 Å, and hollows of different stacking aren't told apart.", "search": "The learned potential PET-MAD began 18 scans and 40 guesses with the bonds half made, and refined the lowest, which it also tried at 24 other places. Another learned potential climbed from 32 copies of the lowest tops. DFT tried 3 of the lowest paths, and a lower one may exist. Moves between sites and conformers are taken to be faster than the step. One calculator jumped between all these structures, which is the likely cause of any warning on its trajectory's energy.", "known_errors": ["Against 15 barriers of small molecules on Ru, Rh, Ir and NiAl, derived from measurements (three are those of functionals that match molecular beams, one of them RPBE), the mean absolute error was 0.41 eV (46% of the mean size) in rev-vdW-DF2, 0.50 (55%) in r²SCAN+rVV10, 0.35 (39%) in optB88-vdW and 0.16 (18%) in RPBE. On average rev-vdW-DF2 put the 7 from the gas 0.56 eV (77%) too low, the 5 splittings on the surface 0.29 eV (31%) too low and the 3 recombinations 0.28 eV (22%) too high. In rev-vdW-DF2, 29 differences between them of over 0.2 eV (0.87 on average) were 58% off, and 86% had the right sign. So rev-vdW-DF2 missed our pass mark (0.2 eV and 25%, with differences under 50% off and 85% right in sign). RPBE met it. Trends between faces are barely tested. No measured case had a halogen, a precursor or a large ligand, or was on Mo or a silicide.", "In all 26 whole reactions that were checked against tabulated enthalpies (of metal halides, carbonyls and RuO₄), all four methods put the way from the gaseous precursor to the film too far uphill, by a mean 1.6 to 1.9 eV a molecule (47% to 57% of the mean size). Their spread doesn't show this error, and how it's shared among the steps is unknown.", "A random 162 steps were searched again on PET-MAD alone, about three times as hard and from another seed. In rev-vdW-DF2 its top was over 0.1 eV lower (about 14% of a typical barrier) in 24, and that much higher in 11. Only 10 of the lower ones were converged saddles that lead to the products, and those were at most 0.5 eV lower.", "As a test of the program alone, VASP made r²SCAN+rVV10 single points on the same structures for 1099 steps of smaller fragments without spin. Its barriers differed from our DFT code's by a mean 0.004 eV (0.6% of their mean size), and by at most 0.03."], "outcome": "On the lowest proposed path DFT found no saddle, and its start relaxed straight to the products. The top is no stationary point: DFT relaxed it with its reacting coordinates held where PET-MAD's path was highest, and with springs on any other bond within the adsorbate that was about to part.", "top_above_the_reactants_eV": {"r²SCAN+rVV10": 0.98, "optB88-vdW": 0.94, "RPBE": 0.93}, "reaction_energy_eV": {"rev-vdW-DF2": 0.82, "r²SCAN+rVV10": 0.88, "optB88-vdW": 0.78, "RPBE": 0.51, "range": "0.37 eV, 49% of their mean size (0.10 eV without RPBE)", "signs": "agree"}, "rates": {"about": "By transition-state theory, at kT/h over the highest in free energy of the top and the two sides, with no tunnelling, diffusion or count of equivalent paths. Where two fragments meet, a constant is per site, and is to be multiplied by both coverages. The adsorbate's atoms vibrate harmonically on a rigid slab, with imaginary modes and those under 50 cm⁻¹ raised to that, which understates the entropy of what is loosely bound.", "°C": [200, 300, 400], "forward": {"rev-vdW-DF2_zero_point_change_to_the_top_eV": -0.03, "rev-vdW-DF2_prefactor_over_the_top_at_300_°C_per_s": "1.8e+13", "log10_rate_constant_per_s": {"rev-vdW-DF2": [3.0, 4.8, 6.1], "r²SCAN+rVV10": [3.1, 4.9, 6.2], "optB88-vdW": [3.5, 5.3, 6.5], "RPBE": [3.6, 5.4, 6.6], "range": [0.6, 0.6, 0.5], "range_without_RPBE": [0.5, 0.5, 0.4]}}, "backward": {"rev-vdW-DF2_zero_point_change_to_the_top_eV": -0.03, "rev-vdW-DF2_prefactor_over_the_top_at_300_°C_per_s": "3.3e+12", "log10_rate_constant_per_s": {"rev-vdW-DF2": [11.0, 11.3, 11.5], "r²SCAN+rVV10": [11.7, 11.8, 12.0], "optB88-vdW": [11.1, 11.4, 11.6], "RPBE": [8.3, 9.0, 9.6], "range": [3.4, 2.8, 2.4], "range_without_RPBE": [0.7, 0.5, 0.5]}}}, "in_rev-vdW-DF2": {"apart": {"Mo(NH3)(CO)2*": "Mo to 3 Mo and 1 N; C to 2 Mo (×2); O to 2 Mo (×2)", "Mo(NH3)(CO)*": "Mo to 3 Mo and 1 N; C to 1 Mo", "CO*": "C to 4 Mo; O to 1 Mo"}, "along_the_path": {"top": {"eV_against_the_top_on_the_structures_mesh": 0.0, "parting_Mo1–C4_Å": 2.67, "bonded": "Mo to 4 Mo and 1 N; C to 1 Mo; O to 1 Mo; C to 2 Mo; O to 2 Mo"}, "after": {"eV_against_the_top_on_the_structures_mesh": -0.02, "parting_Mo1–C4_Å": 3.1, "bonded": "Mo to 4 Mo and 1 N; C to 1 Mo; O to 1 Mo; C to 3 Mo; O to 2 Mo"}}, "at_the_top": {"bonds_to_the_slab_Å": {"Mo1–N(s)": [2.03], "Mo1–Mo(s)": [2.6, 2.7, 2.99, 3.13], "C2–Mo(s)": [2.29], "O3–Mo(s)": [2.25], "C4–Mo(s)": [2.08, 2.13], "O5–Mo(s)": [2.2, 2.39]}, "own_bonds_Å": {"Mo1–C2": 1.98, "C2–O3": 1.25, "Mo1–C4": 2.67, "C4–O5": 1.36, "Mo1–N6": 2.25, "N6–H7": 1.02, "N6–H8": 1.02, "N6–H9": 1.03}, "bader_charge_e": -1.3, "bader_charges_e": {"Mo1": 0.86, "C2": 0.21, "O3": -1.17, "C4": -0.2, "O5": -1.09, "N6": -1.07, "H7": 0.39, "H8": 0.39, "H9": 0.39}, "work_function_eV": {"clean": 4.15, "with_it": 3.08}, "d_band_centre_of_the_bonded_atoms_when_clean_eV": -0.31, "largest_move_of_a_slab_atom_Å": 0.44, "wavenumbers_cm-1": "31 53 70 93 108 141 203 208 242 254 327 365 378 402 457 463 500 527 583 975 1169 1399 1592 1597 3346 3439 3463", "structure_Å": "Mo1 0.00 0.00 1.55; C2 -1.92 0.47 1.59; O3 -3.15 0.64 1.77; C4 2.61 -0.21 1.03; O5 3.93 -0.24 1.35; N6 0.38 0.15 3.77; H7 -0.43 -0.06 4.35; H8 1.16 -0.45 4.06; H9 0.66 1.12 3.96; Mo(s) 1.90 -1.57 -0.37; Mo(s) -1.09 1.42 -0.33; N(s) 0.39 -0.14 -0.44; Mo(s) 1.96 1.39 -0.22; Mo(s) -1.18 -1.69 -0.20; Mo(s) -3.97 1.28 -0.21; Mo(s) 4.80 1.27 -0.28; Mo(s) 4.74 -1.56 -0.22"}}, "notes": ["Another path has a saddle in rev-vdW-DF2, at +0.30 eV from this top."], "doubts": ["Some of these results are doubtful; see the notes after them."], "notes_on_the_results": {"doubts": ["Mo(NH3)(CO)2* moves an atom of the slab by 1.14 Å, so it doesn't simply lie on the face as that was cut."]}, "run_times": ["a search for a fragment's poses with the learned potential PET-MAD (117 atoms): 1,886 s on 16 vCPUs (Intel Xeon).", "a search for a step's saddles with the learned potential PET-MAD (117 atoms): 3,341 s on 16 vCPUs (AMD EPYC).", "rev-vdW-DF2 search for a saddle and its ends in our DFT code, with the learned potential PET-MAD choosing the steps, 2 runs (117 atoms): 2,432 to 4,000 s each on 16 vCPUs (Intel Xeon).", "rev-vdW-DF2 relaxation of a slab in our DFT code (108 atoms): 56 s on 16 vCPUs (AMD EPYC).", "rev-vdW-DF2 single point on a slab in our DFT code, with a search for lower electronic states, 3 runs (108 to 117 atoms): 31 to 1,487 s each on 16 vCPUs (AMD EPYC, Intel Xeon).", "r²SCAN+rVV10 single point on a slab in our DFT code, with a search for lower electronic states, 2 runs (108 to 117 atoms): 227 to 236 s each on 16 vCPUs (AMD EPYC).", "optB88-vdW single point on a slab in our DFT code, with a search for lower electronic states, 2 runs (108 to 117 atoms): 95 to 157 s each on 16 vCPUs (Intel Xeon).", "RPBE single point on a slab in our DFT code, with a search for lower electronic states, 2 runs (108 to 117 atoms): 84 to 122 s each on 16 vCPUs (AMD EPYC, Intel Xeon).", "searches for saddles and their ends with a learned potential, and not DFT (117 atoms): 42 s on one shared H100.", "rev-vdW-DF2 force constants of an adsorbate by finite differences in our DFT code, 2 runs (117 atoms): 563 to 1,224 s each on 16 vCPUs (AMD EPYC, Intel Xeon)."]}